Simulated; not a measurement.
{"formula": "CoPd6Au", "space_group": "P4/mmm", "property": "band gap", "method": {"name": "HSE06, without phonons or spin–orbit coupling", "program": "dft", "known_error": "In our tests HSE06 closed several narrow gaps, of up to 0.3 eV, and an optical one of 0.75 eV. A zero can also be false where the real crystal has a lower symmetry."}, "notes": ["The remaining notes are on the crystal's structure and ground state.", "r²SCAN puts the magnetic metals Cr, Fe and Co too low in energy beside many of their compounds, so one that has been made can seem unstable, most of all where that element is among its competing phases.", "r²SCAN can give a metal moments that are too large, or that the real one lacks, and can choose the wrong order."], "caution": "The crystal's structure or ground state is in some doubt; see the notes after the results.", "values": {"band_gap_eV": 0.0}, "structure": {"cell": {"a": 3.899, "c": 7.853}, "sites": [["Co", "1a", 0, 0, 0], ["Pd", "1c", 0.5, 0.5, 0], ["Pd", "1d", 0.5, 0.5, 0.5], ["Pd", "4i", 0, 0.5, 0.2386], ["Au", "1b", 0, 0, 0.5]], "relaxed_in": "r²SCAN", "starting_structure": "a calculated one from the Alexandria database"}, "ground_state": {"method": "r²SCAN", "program": "dft", "energy_above_hull_meV_per_atom": 15, "band_gap_eV": 0.0, "band_gap_with_spin_orbit_eV": 0.0, "magnetic_order": "ferromagnetic", "kind_of_order_is_decided_in_this_method": false}, "notes_on_the_results": {"notes": ["Neither spin has a gap at the Fermi level in HSE06.", "The remaining notes are on the crystal's structure and ground state.", "The magnetic order is undecided, since the lowest states are too close to rank with confidence."]}, "run_times": {"this_property": ["HSE06 single point with band energies (8 atoms, 128 k-points, bands at 8 k-points, spin-polarised): 41 s on 16 vCPUs (AMD EPYC).", "HSE06 single point (8 atoms, 128 k-points, spin-polarised): 80 s on 16 vCPUs (AMD EPYC).", "Together these used 32 vCPU-minutes."]}}